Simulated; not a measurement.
{"formula": "Zr2TiNiPd3As4", "space_group": "Pm", "property": "band gap", "method": {"name": "HSE06, without phonons or spin–orbit coupling", "program": "dft", "known_error": "In our tests HSE06 closed several narrow gaps, of up to 0.3 eV, and an optical one of 0.75 eV. A zero can also be false where the real crystal has a lower symmetry."}, "structure": {"cell": {"a": 6.494, "b": 3.862, "c": 7.501, "beta": 90.11}, "sites": [["Zr", "1a", 0, 0, 0], ["Zr", "1b", 0.0777, 0.5, 0.618], ["Ti", "1a", 0.5105, 0, 0.1339], ["Ni", "1a", 0.9094, 0, 0.3658], ["Pd", "1a", 0.4041, 0, 0.7446], ["Pd", "1b", 0.1669, 0.5, 0.2517], ["Pd", "1b", 0.6957, 0.5, 0.8783], ["As", "1a", 0.3163, 0, 0.4247], ["As", "1a", 0.7911, 0, 0.6682], ["As", "1b", 0.2994, 0.5, 0.9415], ["As", "1b", 0.7671, 0.5, 0.2189]], "relaxed_in": "r²SCAN", "starting_structure": "a calculated one from the Open Quantum Materials Database"}, "values": {"band_gap_eV": 0.0}, "ground_state": {"method": "r²SCAN", "program": "dft", "energy_above_hull_meV_per_atom": 26, "band_gap_eV": 0.0, "magnetic_order": "none"}, "notes_on_the_results": {"notes": ["The valence and conduction bands overlap, by at least 0.25 eV."]}, "run_times": {"this_property": ["HSE06 single point with band energies (11 atoms, 105 k-points, bands at 15 k-points): 1.8 min on 16 vCPUs (Intel Xeon)."]}}